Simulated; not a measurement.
{"formula": "CdBeTe2", "space_group": "Pna2_1", "property": "electric field gradients and quadrupole couplings", "method": {"name": "r²SCAN+rVV10", "program": "dft", "known_error": "In our tests on 74 crystals, 83 quadrupole couplings of various elements lay typically 10% from the measured ones, and within 25% four times in five, though small ones can be far off."}, "notes": ["The gradients are for atoms at rest. Vzz is the tensor's principal value of largest size. A coupling is the size of eQVzz/h, for the isotope's tabulated quadrupole moment Q (Stone, IAEA, INDC(NDS)-0833, 2021). A site's number counts its element's sites in the structure's order.", "Spin–orbit coupling is left out, which can move the gradients at and beside Te. In our tests it moved some heavy elements' by next to nothing, and Bi's in Bi₂Se₃ by over half.", "The remaining notes are on the crystal's structure and ground state.", "The gap in r²SCAN+rVV10 is typically 20 to 30% too narrow, by our tests.", "With spin–orbit coupling a gap in r²SCAN+rVV10 is usually too narrow, so it needn't be nearer the real one than the gap without."], "caution": "Some of these results are doubtful; see the notes after them.", "values": {"sites": {"Cd": {"Vzz_1e21_V_per_m2": 1.44, "asymmetry": 0.5}, "Be": {"Vzz_1e21_V_per_m2": 0.025, "asymmetry": 0.18, "Vzz_axis": "at 84° to its shortest bond (to Te)", "isotope": "9Be", "quadrupole_coupling_size_MHz": 0.033, "highest_NQR_line_MHz": 0.016}, "Te1": {"Vzz_1e21_V_per_m2": -3.44, "asymmetry": 0.85}, "Te2": {"Vzz_1e21_V_per_m2": -2.57, "asymmetry": 0.22}}}, "structure": {"cell": {"a": 7.326, "b": 8.611, "c": 7.044}, "sites": [["Cd", "4a", 0.0871, 0.1232, 0], ["Be", "4a", 0.0735, 0.6261, 0.0023], ["Te", "4a", 0.0592, 0.6021, 0.6542], ["Te", "4a", 0.1062, 0.1479, 0.602]], "relaxed_in": "r²SCAN+rVV10", "starting_structure": "a calculated one from the Alexandria database"}, "ground_state": {"method": "r²SCAN+rVV10", "program": "dft", "energy_above_hull_meV_per_atom": 18, "magnetic_order": "none"}, "notes_on_the_results": {"notes": ["Where the asymmetry is near 1, Vzz's sign and axis say little."]}, "run_times": {"this_property": ["r²SCAN+rVV10 single point with electric field gradients (16 atoms, 96 k-points): 13 s on 16 vCPUs (AMD EPYC)."]}}